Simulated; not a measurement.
{"formula": "Ag2Fe(BO3)2", "space_group": "P-1", "property": "band gap", "method": {"name": "HSE06, without phonons or spin–orbit coupling", "program": "dft", "known_error": "In our tests on 44 magnetic insulators of 3d metals, HSE06 missed the measured gap, mostly an edge of absorption, by 0.7 eV on average, and was usually too wide."}, "notes": ["Whether the gap is direct is judged in the zone of the magnetic cell, which is twice as large as the crystal's primitive cell and folds its bands.", "HSE06 can hold up moments and open a false gap in a compound that is really a metal, as many with one d electron or a mixed valence are.", "The remaining notes are on the crystal's structure and ground state.", "r²SCAN+U can choose the wrong magnetic order, or give one to a crystal that really has none."], "caution": "The crystal's structure or ground state is in some doubt; see the notes after the results.", "values": {"band_gap_eV": 0.51, "gap_type": "indirect", "least_direct_gap_eV": 0.74, "sizes_of_the_largest_moments_within_atomic_spheres_μB": {"Fe": 4.07, "Ag": 0.27, "O": 0.14}}, "structure": {"cell": {"a": 4.932, "b": 4.993, "c": 5.993, "alpha": 87.17, "beta": 68.37, "gamma": 60.77}, "sites": [["Ag", "2i", 0.4159, 0.7672, 0.4117], ["Fe", "1a", 0, 0, 0], ["B", "2i", 0.223, 0.3821, 0.211], ["O", "2i", 0.0028, 0.6888, 0.8046], ["O", "2i", 0.1675, 0.6805, 0.2107], ["O", "2i", 0.4918, 0.8471, 0.7545]], "relaxed_in": "r²SCAN+U (U = 2.5 eV on Fe)", "starting_structure": "a calculated one from the Open Quantum Materials Database"}, "ground_state": {"method": "r²SCAN+U", "program": "dft", "energy_above_hull_meV_per_atom": 69, "band_gap_eV": 0.0, "magnetic_order": "antiferromagnetic"}, "notes_on_the_results": {"notes": ["The structure was relaxed as a metal's, since r²SCAN+U leaves it no gap.", "The remaining notes are on the crystal's structure and ground state.", "The crystal's relaxation began in space group C2/m with 11 atoms in the primitive cell, and didn't keep that symmetry.", "Against the structure on which the magnetic orders were first compared, the lowest one's relaxation strains the crystal by up to 5.9% and shifts atoms by up to 0.54 Å.", "The crystal comes out as a metal with its U, which suits insulators: a U favours moments, and an order of charges or orbitals that would open a gap can be missed."]}, "run_times": {"this_property": ["HSE06 single point with band energies, 3 runs (22 atoms, 72 k-points, bands at 7 k-points, spin-polarised): 59 to 84 s each on 16 vCPUs (AMD EPYC), summing to 3.7 min.", "PBEsol+U single point, 2 runs (22 atoms, 18 k-points, spin-polarised): 10 s each on 4 vCPUs (AMD EPYC).", "PBEsol+U search for the lowest filling of the orbitals (22 atoms, 18 k-points, spin-polarised, light settings): 13 s on 4 vCPUs (AMD EPYC).", "Together these used 61 vCPU-minutes."]}}